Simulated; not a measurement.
{"series": "Core levels after adsorption of the hydrides of Si, P, S and Cl on hydroxylated monoclinic HfO₂(001), with 7.6 bridging OH per nm²", "what_changes": "the element", "about": "These values are gathered from the members' own records, and the series may have further members that aren't given here. A pair of members is compared in the methods that have both. The methods disagree on it if two put it in opposite orders, each by more than any stated margin, and it's otherwise too close to tell if one is within that margin. Signs are counted likewise. A percentage is null where the mean size is within the margin. Agreement between methods doesn't show that they're right.", "quantities": [{"quantity": "shift of the named atom's line from the free molecule's, in eV", "methods_and_checks": ["Plane-wave PAW DFT in VASP 6.6.1, as the difference of total energies with and without a core hole, corrected on a surface for the hole's periodic images. Each functional takes the same structure, which r²SCAN+rVV10 in our DFT code relaxed, mostly from a learned potential's proposal. Each element's binding energies are tied to one measured line, so the functionals' agreement on their size shows little, and it's their changes between members that test them. The runs have a frozen core, and on our test molecules r²SCAN's 2p shifts of Al, Si, P and S were on average 6 to 7% larger than all-electron PySCF's, by up to 0.6 eV, and some metals' were off by as large a share or more. A small shift whose initial- and final-state parts nearly cancel can be off by a larger one. A member with unlike atoms of an element gives the sort that its note names. Unless the quantity names an element, that atom can be of another element from one member to the next, as the one that binds comes first. Outside metals each face has its own zero, its vacuum level, so a change of binding energy between faces includes that of their potentials, and spectra wouldn't show it as it stands. Members can differ in their site and coverage, and their own records have the known errors."], "members": [{"member": "PH3", "note": "2p3/2 of P in PH3, bonded to 3 H, and to Hf of the surface; counted from free PH3's P bonded to 3 H; its sort is unchecked against measurements", "r²SCAN": -0.47, "HSE06": -0.4, "PBEsol": -0.55}, {"member": "H2S", "note": "2p3/2 of S in H2S, bonded to 2 H, and to Hf of the surface; counted from free H2S's S bonded to 2 H; its sort is unchecked against measurements", "r²SCAN": -1.38, "HSE06": -1.31, "PBEsol": -1.48}], "agreement": {"margin": 0.1, "all methods": {"on_each_member's_sign": {"agree": 2, "disagree": 0}, "on_each_pair's_order": {"agree": 1, "disagree": 0}}, "HSE06 against r²SCAN": {"on_each_member's_sign": {"agree": 2, "disagree": 0}, "on_each_pair's_order": {"agree": 1, "disagree": 0}, "mean_difference": 0.07, "mean_absolute_difference_as_percent_of_the_mean_size": 7.6, "mean_absolute_difference_in_changes_between_members_as_percent_of_their_mean_size": 0.0}, "PBEsol against r²SCAN": {"on_each_member's_sign": {"agree": 2, "disagree": 0}, "on_each_pair's_order": {"agree": 1, "disagree": 0}, "mean_difference": -0.09, "mean_absolute_difference_as_percent_of_the_mean_size": 9.7, "mean_absolute_difference_in_changes_between_members_as_percent_of_their_mean_size": 2.2}}}, {"quantity": "shift from the substrate's own line, of a surface atom that the species has changed, in eV", "methods_and_checks": ["Plane-wave PAW DFT in VASP 6.6.1, as the difference of total energies with and without a core hole, corrected on a surface for the hole's periodic images. Each functional takes the same structure, which r²SCAN+rVV10 in our DFT code relaxed, mostly from a learned potential's proposal. Each element's binding energies are tied to one measured line, so the functionals' agreement on their size shows little, and it's their changes between members that test them. The runs have a frozen core, and on our test molecules r²SCAN's 2p shifts of Al, Si, P and S were on average 6 to 7% larger than all-electron PySCF's, by up to 0.6 eV, and some metals' were off by as large a share or more. A small shift whose initial- and final-state parts nearly cancel can be off by a larger one. A member with unlike atoms of an element gives the sort that its note names. Unless the quantity names an element, that atom can be of another element from one member to the next, as the one that binds comes first. Outside metals each face has its own zero, its vacuum level, so a change of binding energy between faces includes that of their potentials, and spectra wouldn't show it as it stands. Members can differ in their site and coverage, and their own records have the known errors."], "members": [{"member": "PH3", "note": "4f7/2 of surface Hf bonded to 6 O, and to P of the species; its sort is unchecked against measurements", "r²SCAN": -0.03, "HSE06": -0.04, "PBEsol": -0.02}, {"member": "H2S", "note": "4f7/2 of surface Hf bonded to 6 O, and to S of the species; its sort is unchecked against measurements", "r²SCAN": -0.01, "HSE06": -0.01, "PBEsol": -0.01}], "agreement": {"margin": 0.1, "all methods": {"on_each_member's_sign": {"agree": 0, "disagree": 0, "too_close_to_tell": 2}, "on_each_pair's_order": {"agree": 0, "disagree": 0, "too_close_to_tell": 1}}, "HSE06 against r²SCAN": {"on_each_member's_sign": {"agree": 0, "disagree": 0, "too_close_to_tell": 2}, "on_each_pair's_order": {"agree": 0, "disagree": 0, "too_close_to_tell": 1}, "mean_difference": -0.005, "mean_absolute_difference_as_percent_of_the_mean_size": null, "mean_absolute_difference_in_changes_between_members_as_percent_of_their_mean_size": null}, "PBEsol against r²SCAN": {"on_each_member's_sign": {"agree": 0, "disagree": 0, "too_close_to_tell": 2}, "on_each_pair's_order": {"agree": 0, "disagree": 0, "too_close_to_tell": 1}, "mean_difference": 0.005, "mean_absolute_difference_as_percent_of_the_mean_size": null, "mean_absolute_difference_in_changes_between_members_as_percent_of_their_mean_size": null}}}]}